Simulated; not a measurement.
{"formula": "Y2Ag2TeSe3", "space_group": "Cm", "property": "Seebeck coefficient against doping and temperature", "of": {"carriers": "electrons"}, "method": {"name": "Boltzmann equation at a constant relaxation time, on r²SCAN's bands with spin–orbit coupling and without rVV10", "program": "The DFT code and BoltzTraP2 26.3.1", "known_error": "In our only tests with gaps over 1 eV in r²SCAN, on three oxides and TiCoSb, whose gaps reach 2.2 eV, it fell short of all 14 measured coefficients, typically by a third."}, "notes": ["BoltzTraP2 interpolated the bands from 244 k-points that symmetry leaves distinct, and misses further points near the edges by about 1 meV.", "Each mass is that of one parabolic band with as many electrons and the same conductivity or Seebeck coefficient.", "The values without an axis are for grains of all orientations side by side. In so low a symmetry the axes are the conductivity's principal ones, which are found anew at each doping and temperature.", "While one sign of carrier conducts, the coefficient depends on how the relaxation time changes with energy, and not on its length. The second set of values has scattering in proportion to the density of states, which in doped crystals missed measurements by more, nearly always falling short, and sometimes had the wrong sign.", "Doping only moves the Fermi level in the static crystal's bands, which is crude at 10²¹ per cm³. Phonon drag and polarons are left out, and whether the crystal can be so doped or so heated isn't calculated.", "The remaining notes are on the crystal's structure and ground state.", "r²SCAN+rVV10 puts Cu's and Ag's filled d levels too high, so such a compound's gap is typically 0.6 to 1.1 eV too narrow, and can close."], "structure": {"cell": {"a": 9.904, "b": 9.467, "c": 4.334, "beta": 90.99}, "sites": [["Ag", "4b", 0, 0.2491, 0], ["Y", "2a", 0.2572, 0, 0.236], ["Y", "2a", 0.7337, 0, 0.8144], ["Te", "2a", 0.9522, 0, 0.3224], ["Se", "2a", 0.5438, 0, 0.2957], ["Se", "4b", 0.2483, 0.2007, 0.7461]], "relaxed_in": "r²SCAN+rVV10", "starting_structure": "a calculated one from the Open Quantum Materials Database"}, "values": {"net_doping_per_cm3": [1e+18, 1e+19, 1e+20, 1e+21], "seebeck_coefficient_microvolt_per_K": {"300 K": [-412, -224, -87, -42], "600 K": [-522, -328, -158, -80], "900 K": [-593, -402, -222, -114]}, "seebeck_coefficient_with_scattering_by_density_of_states_microvolt_per_K": {"300 K": [-346, -162, -44, 13], "600 K": [-445, -252, -90, 8], "900 K": [-500, -311, -131, -8]}, "seebeck_coefficient_by_axis_microvolt_per_K": {"best conducting": {"300 K": [-423, -234, -93, -44], "600 K": [-536, -340, -168, -82], "900 K": [-608, -414, -232, -114]}, "second": {"300 K": [-409, -221, -83, -28], "600 K": [-516, -321, -150, -54], "900 K": [-578, -387, -205, -83]}, "third": {"300 K": [-385, -196, -65, -79], "600 K": [-488, -294, -134, -140], "900 K": [-570, -391, -226, -181]}}, "conductivity_over_relaxation_time_1e18_per_ohm_m_s": {"300 K": [0.056, 0.55, 5.0, 37], "600 K": [0.051, 0.51, 4.8, 36], "900 K": [0.047, 0.46, 4.4, 34]}, "conductivity_over_relaxation_time_by_axis_1e18_per_ohm_m_s": {"best conducting": {"300 K": [0.079, 0.79, 8.0, 68], "600 K": [0.079, 0.79, 7.8, 66], "900 K": [0.076, 0.76, 7.4, 62]}, "second": {"300 K": [0.063, 0.62, 5.4, 33], "600 K": [0.056, 0.55, 5.0, 30], "900 K": [0.048, 0.48, 4.4, 28]}, "third": {"300 K": [0.027, 0.25, 1.6, 9.2], "600 K": [0.019, 0.18, 1.4, 11], "900 K": [0.015, 0.15, 1.3, 12]}}, "undoped_seebeck_coefficient_microvolt_per_K": {"600 K": -13, "900 K": -37}, "undoped_seebeck_coefficient_with_scattering_by_density_of_states_microvolt_per_K": {"600 K": 128, "900 K": 91}, "undoped_seebeck_coefficient_by_axis_microvolt_per_K": {"best conducting": {"600 K": -241, "900 K": -232}, "second": {"600 K": -54, "900 K": -31}, "third": {"600 K": 481, "900 K": 365}}, "undoped_conductivity_over_relaxation_time_1e18_per_ohm_m_s": {"600 K": 8.7e-05, "900 K": 0.0053}, "undoped_conductivity_over_relaxation_time_by_axis_1e18_per_ohm_m_s": {"best conducting": {"600 K": 0.00011, "900 K": 0.007}, "second": {"600 K": 9.4e-05, "900 K": 0.0056}, "third": {"600 K": 5.8e-05, "900 K": 0.0033}}, "undoped_carriers_of_each_sign_per_cm3": {"600 K": 850000000000000.0, "900 K": 5.8e+16}, "fermi_level_above_the_conduction_band_bottom_eV": {"300 K": [-0.06, 0.01, 0.13, 0.42], "600 K": [-0.18, -0.05, 0.1, 0.4], "900 K": [-0.32, -0.14, 0.06, 0.36]}, "conductivity_mass_in_electron_masses": {"300 K": [0.5, 0.51, 0.56, 0.77], "600 K": [0.55, 0.56, 0.59, 0.79], "900 K": [0.61, 0.61, 0.64, 0.83]}, "seebeck_mass_in_electron_masses": {"300 K": [0.53, 0.54, 0.66, 1.4], "600 K": [0.63, 0.64, 0.71, 1.4], "900 K": [0.75, 0.76, 0.83, 1.4]}, "highest_power_factor_over_relaxation_time_1e10_W_per_m_K2_s": {"300 K": 6.5, "600 K": 23, "900 K": 44}, "doping_at_that_power_factor_per_cm3": {"300 K": 1e+21, "600 K": 1e+21, "900 K": 1e+21}, "seebeck_coefficient_at_that_power_factor_microvolt_per_K": {"300 K": -42, "600 K": -80, "900 K": -114}, "with_a_coefficient_of_at_least_100_microvolt_per_K": {"highest_power_factor_over_relaxation_time_1e10_W_per_m_K2_s": {"300 K": 3.7, "600 K": 14}, "doping_at_that_power_factor_per_cm3": {"300 K": 7e+19, "600 K": 3e+20}, "seebeck_coefficient_at_that_power_factor_microvolt_per_K": {"300 K": -102, "600 K": -100}}, "gap_of_these_bands_eV": 1.07}, "ground_state": {"method": "r²SCAN+rVV10", "program": "dft", "energy_above_hull_meV_per_atom": 65, "magnetic_order": "none"}, "notes_on_the_results": {"notes": ["The bands have a gap of 1.07 eV, against a gap of 1.10 eV without spin–orbit coupling.", "Within 0.3 eV of their bottom, the conduction bands have minima at Γ (one valley).", "The undoped values hang on the gap, and the coefficient above all on the assumption that electrons and holes have the same relaxation time. At 600 and 900 K the two sets disagree even in its sign, so the bands alone don't settle it. At 600 and 900 K they hold only for a perfect crystal, since a real one's defects can outnumber so few carriers. At 300 K the gap is too wide for the sums to give them.", "The highest power factor is sought among the dopings of 10¹⁷ to 10²¹ per cm³ that give the coefficient the carriers' own sign, and leave the Fermi level within 0.5 eV of the gap. At 300, 600 and 900 K it is still rising at one of those limits. At 300 and 600 K its coefficient is under 100 μV/K in size, so the carriers' own conduction of heat would leave a poor thermoelectric."]}, "run_times": {"this_property": ["r²SCAN single point, 2 runs (8 atoms): 8 s (48 k-points) and 18 s (192 k-points) on 4 vCPUs (AMD EPYC).", "r²SCAN single point with band energies, 2 runs (8 atoms, 48 k-points): 10 s (bands at 5 k-points) and 24 s (bands at 96 k-points) on 4 vCPUs (AMD EPYC).", "r²SCAN+SOC single point with band energies, 3 runs (8 atoms, 48 k-points): from 38 s (bands at 64 k-points) to 49 s (bands at 113 k-points) on 16 vCPUs (Intel Xeon), summing to 2.1 min.", "BoltzTraP2, band interpolation and Boltzmann transport (8 atoms, 16 bands, 244 irreducible k-points): 11 s on 4 vCPUs (Intel Xeon).", "BoltzTraP2, band interpolation and search for valleys (8 atoms, 16 bands, 244 irreducible k-points): 4 s on 4 vCPUs (Intel Xeon).", "Together these used 39 vCPU-minutes."]}}